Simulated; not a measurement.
{"formula": "Bi6IrO12", "space_group": "R-3", "property": "orbital make-up of the electronic states", "method": {"name": "r²SCAN, with Löwdin's projections of the states", "program": "our DFT code", "known_error": "In our tests on 61 crystals, our DFT code and VASP agreed within 0.05 eV on a centre and 1 point on a share nine times in ten, but another choice of orbitals often changes a share by 10 to 60% of itself, and typically moves a centre by 0.1 eV, or by 0.3 for an early metal's d and 0.7 for a metal's p."}, "notes": ["Our DFT code projects the states on free atoms' orbitals, made orthogonal by Löwdin's method, and our own script averages over energy, so counts and shares are approximate.", "A shell's centre is the mean energy of the middle 80% of its filled states, over all its element's atoms, and its marks are the means around their 10% and 90% points. Its count includes its share of the bonds, so a formally empty shell has one too.", "What a shell has below the lowest energy that is counted, as in the 2s bands of N, O and F, is left out, so its count can be short.", "Energies are from the valence-band top, and states are counted down to −12 eV, or −17 for Bi 6s. A shell may have gaps between its marks, so its centre is a mean and needn't be a level. Weight in a distant band can pull a mark far out, and the centre too.", "The shares of the highest filled and the lowest empty state are means over any states that are degenerate with them. Those within 0.3 eV can differ, since a flatter band nearby can outweigh that state.", "The rest of the states lies in shells that aren't named, such as most elements' outer s, or in no orbital, as between the atoms. Most metals' empty p shells aren't projected on, so their neighbours' counts and shares take in part of that weight.", "These states are calculated without spin–orbit coupling, which would split Bi 6p and Ir 5d, and could mix or swap the make-up of the band edges.", "The remaining notes are on the crystal's structure and ground state.", "The ground state's band edges weren't searched for again with spin–orbit coupling, so its gap with that may be too wide. The ground state's two gaps alone don't show whether spin–orbit coupling has inverted the bands.", "With spin–orbit coupling a gap in r²SCAN is usually too narrow, unless the bands are inverted, so it needn't be nearer the real one than the gap without.", "The magnetic orders were compared without spin–orbit coupling, which is strong on Ir, and can change which is lowest.", "r²SCAN can choose the wrong magnetic order, or give one to a crystal that really has none."], "caution": "The crystal's structure or ground state is in some doubt; see the notes after the results.", "structure": {"cell": {"a": 10.344, "c": 9.329}, "sites": [["Bi", "18f", 0.0484, 0.2416, 0.6583], ["Ir", "3a", 0, 0, 0], ["O", "18f", 0.0399, 0.2027, 0.3888], ["O", "18f", 0.0452, 0.1748, 0.8856]], "relaxed_in": "r²SCAN", "starting_structure": "a calculated one from the Alexandria database"}, "values": {"filled_shells": {"Bi 6s": {"electrons_per_atom": 1.7, "centre_eV": -8.56, "lower_mark_eV": -10.6, "upper_mark_eV": -1.2}, "Bi 6p": {"electrons_per_atom": 1.3, "centre_eV": -4.02, "lower_mark_eV": -6.0, "upper_mark_eV": -1.6}, "Ir 5d": {"electrons_per_atom": 6.1, "centre_eV": -4.71, "lower_mark_eV": -6.6, "upper_mark_eV": -0.5}, "O 2p": {"electrons_per_atom": 5.0, "centre_eV": -3.07, "lower_mark_eV": -6.5, "upper_mark_eV": -1.1}}, "shares_within_0.3_eV_of_the_valence_band_top_percent": {"O 2p": 60, "Ir 5d": 26, "Bi 6s": 8, "Bi 6p": 4, "the rest": 2}, "shares_within_0.3_eV_of_the_conduction_band_bottom_percent": {"O 2p": 45, "Ir 5d": 43, "Bi 6p": 5, "Bi 6s": 4, "the rest": 2}, "shares_of_the_highest_filled_state_percent": {"O 2p": 62, "Ir 5d": 23, "Bi 6s": 10, "Bi 6p": 3, "the rest": 2}, "shares_of_the_lowest_empty_state_percent": {"Ir 5d": 48, "O 2p": 40, "Bi 6p": 8, "Bi 6s": 2, "the rest": 2}}, "ground_state": {"method": "r²SCAN", "program": "our DFT code", "energy_above_hull_meV_per_atom": 17, "magnetic_order": "antiferromagnetic"}, "notes_on_the_results": {"notes": ["The remaining notes are on the crystal's structure and ground state.", "Without a U, the gap in r²SCAN of a compound with moments on an open d shell can be several times too narrow."]}, "run_times": {"this_property": ["Our DFT code, r²SCAN single point with density of states (38 atoms, 4×4×4 k-mesh, 7×7×7 k-mesh for the density of states, spin-polarised): 64 s on 16 vCPUs (AMD EPYC)."]}}